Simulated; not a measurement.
{"formula": "Pd6AgAu5", "space_group": "P2/m", "property": "Bader charges", "method": {"name": "r²SCAN, with Bader's analysis of the density", "program": "our DFT code", "known_error": "In our tests on over 100 crystals, our DFT code's and VASP's mean charges of an element differed by 0.01 e in the median, and by about 0.3 e at most, in perchlorates, where our DFT code's match a calculation with all the electrons."}, "notes": ["A Bader charge is not an oxidation state: in a salt it's usually smaller, and in an alloy it also counts how the atoms share the space.", "Our own script averages the atoms' charges, and gives any maximum of the density on a bond between two like atoms of a non-metal or metalloid to those atoms.", "Electrons between the atoms, as in an electride, count as an atom's unless the density has a maximum there.", "The values leave out spin–orbit coupling."], "structure": {"cell": {"a": 4.905, "b": 5.681, "c": 6.943, "beta": 90.28}, "sites": [["Pd", "2i", 0, 0.2501, 0], ["Pd", "4o", 0.3328, 0.2499, 0.6662], ["Ag", "1d", 0.5, 0, 0], ["Au", "1e", 0.5, 0.5, 0], ["Au", "2m", 0.1667, 0, 0.3319], ["Au", "2n", 0.1671, 0.5, 0.3319]], "relaxed_in": "r²SCAN", "starting_structure": "a calculated one from the Alexandria database"}, "values": {"mean_charges_e": {"Pd": 0.04, "Ag": 0.23, "Au": -0.1}, "mean_basin_volumes_Å3": {"Pd": 15.3, "Ag": 14.9, "Au": 17.3}}, "ground_state": {"method": "r²SCAN", "program": "our DFT code", "energy_above_hull_meV_per_atom": 12, "magnetic_order": "none"}, "run_times": {"this_property": ["Our DFT code, r²SCAN single point with Bader charges (12 atoms, 420 k-points): 25 s on 16 vCPUs (AMD EPYC)."]}}